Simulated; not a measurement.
{"formula": "Cs2CuI3", "space_group": "C2/c", "property": "Bader charges", "method": {"name": "r²SCAN+rVV10, with Bader's analysis of the density", "program": "our DFT code", "known_error": "In our tests on over 100 crystals, our DFT code's and VASP's mean charges of an element differed by 0.01 e in the median, and by about 0.3 e at most, in perchlorates, where our DFT code's match a calculation with all the electrons."}, "notes": ["A Bader charge is not an oxidation state: in a salt it's usually smaller, and in an alloy it also counts how the atoms share the space.", "Our own script averages the atoms' charges, and gives any maximum of the density on a bond between two like atoms of a non-metal or metalloid to those atoms.", "The values leave out spin–orbit coupling.", "The remaining notes are on the crystal's structure and ground state.", "r²SCAN binds monovalent Cu in halides too weakly against divalent Cu and the metal, by 0.3 to 0.5 eV for each Cu atom in our tests against measurement. So it makes the real CuCl, CuBr and CuI unstable, and halides with less Cu too stable.", "r²SCAN+rVV10 puts Cu's and Ag's filled d levels too high, so such a compound's gap is typically 1 to 2 eV too narrow, and can close."], "values": {"mean_charges_e": {"Cs": 0.81, "Cu": 0.32, "I": -0.65}, "mean_basin_volumes_Å3": {"Cs": 40.2, "Cu": 18.8, "I": 52.4}}, "structure": {"cell": {"a": 12.018, "b": 9.214, "c": 10.219, "beta": 113.93}, "sites": [["Cs", "8f", 0.1531, 0.2053, 0.1559], ["Cu", "4e", 0, 0.5836, 0.25], ["I", "4e", 0, 0.8588, 0.25], ["I", "8f", 0.1523, 0.4418, 0.4564]], "relaxed_in": "r²SCAN+rVV10", "starting_structure": "a calculated one from the Alexandria database"}, "ground_state": {"method": "r²SCAN+rVV10", "program": "our DFT code", "energy_above_hull_meV_per_atom": 26, "magnetic_order": "none"}, "run_times": {"this_property": ["Our DFT code, r²SCAN+rVV10 single point with Bader charges (12 atoms, 75 k-points): 22 s on 16 vCPUs (Intel Xeon)."]}}